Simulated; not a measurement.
{"material": "amorphous Si₅₄B₄₆ oxide", "nominal_atomic_percent": {"B": 16.61, "O": 63.9, "Si": 19.49}, "how_its_cells_were_made": "The learned potential PET-MAD-S 1.6 cooled 6 melts of about 97 atoms (starting temperature 4400 to 4500 K) at 120 K/ps, with its pressure corrected to DFT's, to 45% of their starting temperature, and then to 300 K in a few ps. VASP, in r²SCAN+rVV10 without spin, then relaxed each glass's atoms and volume at 0 K. Springs kept the hot anions from pairing. So fast a quench leaves more disorder than a real glass has, and the composition may really crystallise or unmix.", "cell": "Number 5 of 6. One cell's values scatter about the glass's.", "atoms_in_the_cell": {"B": 16, "O": 62, "Si": 19}, "structure": {"method": "A learned potential's quench, last relaxed in r²SCAN+rVV10 by our DFT code.", "cubic_cell_side_angstrom": 11.171, "positions_angstrom": {"B": [[8.58, 10.59, 6.11], [0.67, 9.33, 0.71], [4.38, 9.65, 1.81], [1.77, 2.48, 7.93], [0.3, 9.05, 6.84], [10.66, 6.93, 7.74], [4.5, 10.7, 5.85], [5.31, 0.14, 3.45], [8.62, 0.45, 8.31], [3.9, 1.84, 6.68], [9.8, 8.54, 5.11], [3.25, 6.41, 7.33], [7.75, 3.56, 0.88], [10.43, 0.83, 0.88], [1.04, 0.09, 7.88], [0.92, 11.06, 10.44]], "O": [[5.07, 10.74, 2.24], [9.09, 8.44, 1.97], [10.7, 9.03, 11.15], [2.98, 5.72, 8.48], [4.71, 9.15, 0.6], [9.42, 7.48, 4.35], [8.87, 9.52, 5.35], [8.13, 3.27, 2.16], [3.08, 2.57, 7.5], [0.82, 8.83, 1.96], [0.84, 5.27, 4.46], [7.27, 2.76, 5.4], [7.29, 6.15, 8.61], [5.8, 4.57, 4.38], [1.03, 1.4, 7.52], [6.33, 1.05, 3.53], [2.32, 6.41, 6.33], [7.53, 0.2, 5.69], [5.99, 8.95, 9.6], [0.82, 10.3, 6.94], [9.22, 10.95, 7.26], [1.29, 4.51, 1.92], [3.4, 9.04, 2.54], [10.37, 3.67, 3.45], [4.29, 7.07, 10.23], [3.18, 4.84, 11.05], [6.91, 7.8, 6.62], [11.06, 8.63, 5.59], [1.24, 3.48, 8.71], [11.14, 0.78, 10.86], [4.88, 9.46, 6.29], [8.38, 8.57, 8.69], [9.74, 10.94, 1.4], [8.18, 2.72, 11.05], [2.27, 6.84, 1.31], [9.41, 6.88, 7.14], [3.96, 0.46, 6.74], [6.55, 7.23, 0.4], [5.24, 4.7, 9.44], [0.18, 8.13, 7.85], [7.86, 6.28, 2.55], [1.93, 7.55, 3.93], [9.98, 3.94, 9.6], [10.4, 1.99, 1.57], [5.28, 6.03, 2.31], [6.98, 4.66, 0.64], [1.54, 10.25, 0.22], [5.98, 4.58, 6.92], [4.44, 7.07, 7.21], [8.94, 1.47, 3.84], [4.71, 2.53, 5.82], [7.5, 3.53, 8.67], [10.47, 6.12, 2.4], [3.42, 5.44, 4.11], [8.08, 9.66, 11.04], [9.17, 1.58, 8.79], [0.73, 5.34, 10.66], [1.31, 10.9, 9.17], [5.24, 7.24, 4.69], [4.55, 10.99, 4.53], [0.04, 5.79, 8.2], [7.51, 11.06, 8.9]], "Si": [[0.24, 4.62, 9.28], [8.72, 2.95, 9.54], [6.5, 4.75, 8.44], [9.46, 2.55, 2.75], [5.36, 7.92, 6.17], [3.93, 5.56, 9.8], [2.13, 6.18, 4.75], [0.16, 4.89, 3.04], [5.91, 3.6, 5.65], [7.5, 1.38, 4.59], [6.68, 6.03, 1.48], [7.47, 9.58, 9.55], [9.36, 9.48, 0.79], [9.23, 7.08, 2.81], [2.15, 8.03, 2.41], [5.38, 8.07, 10.82], [7.97, 7.33, 7.74], [1.85, 5.39, 0.67], [4.96, 5.85, 3.89]]}}, "density": {"method": "The volume that VASP's r²SCAN+rVV10 gave after the learned potential's quench.", "known_error": "It was 4% from the measured density (root mean square) in 45 oxide glasses and dense films.", "g_per_cm3": 2.02}, "thermal_conductivity": {"method": "Calculated by the harmonic theory of Allen and Feldman, in r²SCAN+rVV10 without spin, by our plane-wave PAW DFT code. That relaxed the cell's atoms again at its volume, to 0.003 eV/Å, and found its force constants by perturbation theory, at 500 eV and Γ. They were interpolated to 4×4×4 wavevectors, with the long-ranged forces of the Born charges. A mode's diffusivity sums its couplings to the others by the heat flux, and we gave that sum's delta function a Gaussian's standard deviation of 1.8 meV, which is four spacings of the lower half of the modes. The modes have Bose–Einstein statistics, and the structure is frozen at every temperature. Anharmonicity, the long free paths of sound waves, any electrons' heat and a film's interfaces are left out.", "known_error": "It usually reads low, and it failed its check on films. For about 55 bulk oxide glasses at room temperature, it gave a median 0.8 of the measured value, and 0.65 to 1.1 for eight in ten. About a quarter of those were measured as diffusivities, which we multiplied by our own heat capacities. For 19 oxide and nitride films the median was 0.8 too, but that range was 0.5 to 1.6, and it predicted the changes between one laboratory's films no better than assuming none. In–Zn and In–Ga–Zn oxides read 0.45 to 0.75, and no oxide of Hf or Zr could be checked. Other temperatures are nearly unchecked, and the cold values can be much lower still, as Si₃N₄'s was at 100 K.", "at_300_k_w_per_m_k": 0.799, "along_x_y_and_z_at_300_k_w_per_m_k": [0.704, 0.879, 0.815], "by_temperature_w_per_m_k": {"100 K": 0.398, "150 K": 0.547, "200 K": 0.656, "250 K": 0.737, "300 K": 0.799, "400 K": 0.89, "500 K": 0.951, "600 K": 0.994}}, "dielectric_response": {"method": "Perturbation theory in r²SCAN+rVV10 by our DFT code, on a shifted 2×2×2 mesh, with the ions' part from the harmonic modes at Γ. One soft mode can dominate that part in a cell.", "known_error": "These weren't themselves checked against measurements. In 356 oxide cells both constants were a median 2% above those of a method in VASP, whose static constant erred by about 25% against measured oxides. That one was 1.6 to 1.8 times too high for five of nine films with much La or Zr, and only 0.4 to 0.6 of the four highest measured constants, those of Nb₂O₅, SrTa₂O₆, LaLuO₃ and a bismuth borate.", "electronic_dielectric_constant": 2.11, "static_dielectric_constant": 3.57, "mean_born_charges_e": {"B": 2.27, "O": -1.58, "Si": 3.25}}, "run_times": ["r²SCAN+rVV10 relaxation, perturbation theory with a field and Allen–Feldman sums in our DFT code (97 atoms): 416 s on 16 vCPUs (AMD EPYC)."]}